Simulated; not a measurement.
{"formula": "Rb2MgNp2Se6", "space_group": "C2/m", "property": "refractive index and optical absorption", "method": {"name": "r²SCAN+rVV10 by independent particles, moved to HSE06's gap, without excitons, local fields, phonons or spin–orbit coupling", "program": "dft", "known_error": "We have no test on magnets, and in our tests on 54 other crystals with direct gaps over 1.2 eV, it missed the refractive index measured below the gap by 3% on average."}, "notes": ["In a magnet one shift for all transitions is crude, and those within an ion's own shell, which colour many such crystals, are missing. With Np, spin–orbit coupling could lower the edge by anything from almost nothing to about 1.2 eV, and no value from this spectrum is corrected for that. If p, d or f levels of Np form a band edge, spin–orbit coupling mixes them, which can brighten a weak or forbidden transition, though not one that parity forbids, and can shrink the spread between polarisations. r²SCAN+rVV10 misplaces the f levels of Np, so the transitions from or to them are unreliable.", "Spin–orbit coupling, which is left out, splits a partly filled f shell, and may change the gap and this spectrum markedly.", "The onsets share the error of HSE06's gap. We have no test on such magnets, and in our tests on four magnetic dioxides of actinides HSE06 missed the measured gap by 0.3 eV on average.", "The remaining notes are on the crystal's structure and ground state.", "A partly filled 5f shell has several states in r²SCAN, and a calculation can end in one that is up to 0.1 eV per atom above the lowest, with another gap and another ranking of the magnetic orders.", "The ground state's moments on neptunium are the spins alone, without the orbital moments that spin–orbit coupling brings. The real moments on neptunium, and their order, may be quite different, or they may vanish.", "r²SCAN puts the filled 5f levels of neptunium too high and the empty ones too low, so the real gap may be much wider than r²SCAN's.", "With spin–orbit coupling a gap in r²SCAN+rVV10 is usually too narrow, so it needn't be nearer the real one than the gap without.", "r²SCAN+rVV10 can choose the wrong magnetic order, or give one to a crystal that really has none."], "caution": "The crystal's structure or ground state is in some doubt; see the notes after the results.", "values": {"refractive_index_at_long_wavelengths": 2.25, "electronic_permittivity": 5.07, "refractive_index_at_589_nm": 2.41, "refractive_index_at_589_nm_by_polarisation": {"perpendicular to the ab plane": 2.21, "along b": 2.51, "along a": 2.51}, "birefringence_at_long_wavelengths": 0.205, "birefringence_at_589_nm": 0.297, "abbe_number": null, "onset_of_direct_absorption_at_1_per_μm_eV": 2.63, "onset_above_band_gap_eV": 0.1, "onset_of_direct_absorption_at_10_per_μm_eV": 3.09, "direct_absorption_at_589_nm_per_μm": 0, "efficiency_of_an_ideal_solar_cell_0.5_μm_thick_by_direct_absorption_percent": 9.8}, "structure": {"cell": {"a": 7.114, "b": 12.292, "c": 8.382, "beta": 106.24}, "sites": [["Rb", "4g", 0, 0.1656, 0], ["Mg", "2c", 0, 0, 0.5], ["Np", "4h", 0, 0.3334, 0.5], ["Se", "4i", 0.267, 0, 0.3099], ["Se", "8j", 0.2293, 0.1656, 0.6913]], "relaxed_in": "r²SCAN+rVV10", "starting_structure": "a calculated one from the Alexandria database"}, "ground_state": {"method": "r²SCAN+rVV10", "program": "dft", "energy_above_hull_meV_per_atom": 18, "magnetic_order": "antiferromagnetic"}, "notes_on_the_results": {"notes": ["Every transition is moved up by 1.16 eV, which makes the least direct gap 2.59 eV, as in HSE06. The band gap in HSE06 is 2.53 eV, and without phonons nothing is absorbed between the two.", "The transition across r²SCAN+rVV10's least direct gap is forbidden or nearly so: its Kane energy 2|p|²/m is under 0.01 eV. The first transition at that point whose mean Kane energy is 1 eV or more lies 1.87 eV higher.", "Some polarisation reaches 1 per μm at 2.61 eV, and at 2.75 eV all of them do, a spread of 0.14 eV. The first polarisation lies at 6° from a and the last perpendicular to the ab plane, 85° apart.", "Up to 10 eV, the mean ε₂, smoothed by 0.1 eV, has 5 peaks, of which the lowest in energy and the most prominent are 3.5 at 3.7 eV, 5.5 at 4.5 eV, 7.0 at 5.4 eV and 6.4 at 8.6 eV.", "The mean index rises by 0.2078 from 656 to 486 nm, for an Abbe number of 6.8, which doesn't count, since the crystal absorbs at or near those wavelengths.", "Sunlight (AM1.5G) offers 5.9 mA/cm² above the band gap of 2.53 eV, of which a film 500 nm thick on a mirror, with no reflection at its front, absorbs 4.8 by direct transitions. With only the radiative loss of a perfect absorber with that gap, a film's efficiency would be 9.8%.", "The remaining notes are on the crystal's structure and ground state.", "The ground state's band edges weren't searched for again with spin–orbit coupling, so its gap with that may be too wide."]}, "run_times": {"this_property": ["HSE06 single point with band energies, 2 runs (22 atoms, 12 k-points, bands at 7 k-points, spin-polarised): 13 to 14 min each on 32 vCPUs (Intel Xeon).", "PBEsol+U single point, 2 runs (22 atoms, 4 k-points, spin-polarised): 31 to 77 s each on 4 vCPUs (Intel Xeon).", "PBEsol+U search for the lowest filling of the orbitals (22 atoms, 4 k-points, spin-polarised, light settings): 15 min on 4 vCPUs (Intel Xeon).", "r²SCAN+rVV10 single point with independent-particle optics, 2 runs (22 atoms, 54 k-points, spin-polarised): 8.7 min (1 k-point for the optics, 84 empty bands) and 52 min (170 empty bands, k·p interpolation between the k-points) on 16 vCPUs (Intel Xeon).", "Together these used 31 vCPU-hours."]}}